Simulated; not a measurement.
{"formula": "YMo2Si2C", "space_group": "P4/mmm", "property": "plasma frequency and Fermi velocity", "method": {"name": "r²SCAN", "program": "The DFT code and BoltzTraP2 26.3.1", "known_error": "In our tests on 28 metals, its plasma frequencies missed the measured ones by 13% in the median and were mostly too high, most of all in the magnets Fe and FeSn, at 1.7 and 2.6 times the measured."}, "notes": ["BoltzTraP2 interpolated the bands from 510 irreducible k-points. The sums over the Fermi surface are at 300 K, without spin–orbit coupling. The plasma frequency is Drude's, unscreened. All electrons are taken to have one mean free path λ, which isn't calculated. Correlations that make electrons heavier are left out."], "structure": {"cell": {"a": 4.201, "c": 5.291}, "sites": [["Y", "1a", 0, 0, 0], ["Mo", "2e", 0, 0.5, 0.5], ["Si", "2h", 0.5, 0.5, 0.2208], ["C", "1b", 0, 0, 0.5]], "relaxed_in": "r²SCAN", "starting_structure": "a calculated one from the Alexandria database"}, "values": {"plasma_frequency_eV": 3.94, "rms_fermi_velocity_1e5_m_per_s": 4.44, "resistivity_times_mean_free_path_1e-16_ohm_m2": 14.8, "lowest_plasma_frequency_eV": 3.76, "highest_plasma_frequency_eV": 4.03, "resistivity_times_mean_free_path_along_best_axis_1e-16_ohm_m2": 14.5, "resistivity_times_mean_free_path_along_worst_axis_1e-16_ohm_m2": 15.6}, "ground_state": {"method": "r²SCAN", "program": "dft", "energy_above_hull_meV_per_atom": 72, "magnetic_order": "none"}, "notes_on_the_results": {"notes": ["The plasma frequency is 4.03 eV in the ab plane and 3.76 along c, with a root mean square of 3.94. On their own k-mesh, these sums have 0.47 states per eV and atom at the Fermi level.", "The resistivity times λ is 14.5 × 10⁻¹⁶ Ω m² in the ab plane and 15.6 along c, with a harmonic mean of 14.8."]}, "run_times": {"this_property": ["r²SCAN single point with band energies, 4 runs (6 atoms, 490 k-points): from 10 s (bands at 90 k-points) to 15 s (bands at 320 k-points) on 4 vCPUs (AMD EPYC), summing to 51 s.", "r²SCAN single point with band energies (6 atoms, 490 k-points, bands at 510 k-points): 8 s on 16 vCPUs (AMD EPYC).", "BoltzTraP2, band interpolation and Boltzmann transport, 3 runs (6 atoms, 5 bands): from 4 s (90 irreducible k-points) to 5 s (510 irreducible k-points) on 4 vCPUs (Intel Xeon), summing to 14 s.", "Together these used 6.5 vCPU-minutes."]}}